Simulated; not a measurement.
{"formula": "ZnTaO3F", "space_group": "P-1", "property": "point defect", "of": {"defect": "Li on Zn's site"}, "method": {"name": "HSE06 supercell at one k-point, with the atoms held where r²SCAN left them after a search in PBEsol, and corrected for its size", "program": "VASP 6.6.1, with our DFT code for the band gap and the permittivities, and pydefect 0.10.1 for the correction", "known_error": "Only two deep acceptors' levels were checked, which were 0.06 and 0.13 eV deeper than measured; it binds localised holes less deeply than our study in r²SCAN, by up to 2 eV in the widest gaps."}, "notes": ["Charges from +1 to −1 were calculated, in a supercell of 72 atoms whose images lie 9.9 Å apart. There, at one mean-value k-point, away from Γ, VASP relaxed eight defect structures with PBEsol, and then, with r²SCAN, the best at each charge that the defect held. A relaxation stops, often at its first step in the second functional, once it is predicted to gain under 4 meV more in the first or 8 meV in the second, and that gain is counted. One that runs out of steps may have up to 50 meV left. The size correction (after Kumagai and Oba) uses a static permittivity of 8.0 to 17.6 by axis.", "Only the nearest neighbours are listed, so longer bonds may be left out.", "In such a compound of Ta, HSE06's gap may be too wide as well as too narrow, and the levels' depths err with it.", "The remaining notes are on the crystal's structure and ground state.", "In a wide-gap oxide of Ti, V, Nb, Ta, Mo or W, the gap in r²SCAN is typically 0 to 15% below the measured edge of absorption, by our tests."], "caution": "Some of these results are doubtful; see the notes after them.", "structure": {"cell": {"a": 3.788, "b": 6.655, "c": 6.503, "alpha": 69.05, "beta": 88.51, "gamma": 87.3}, "sites": [["Zn", "2i", 0.1253, 0.3488, 0.2076], ["Ta", "2i", 0.2494, 0.1603, 0.7856], ["O", "2i", 0.212, 0.384, 0.9021], ["O", "2i", 0.2431, 0.3097, 0.4955], ["O", "2i", 0.2504, 0.9191, 0.1417], ["F", "2i", 0.2679, 0.8665, 0.739]], "relaxed_in": "r²SCAN", "starting_structure": "a calculated one from the Open Quantum Materials Database"}, "values": {"host_band_gap_eV": 5.98, "stable_charges": [0, -1], "further_charges_may_be_stable": true, "transition_levels": [{"charges": "0/-1", "above_valence_band_eV": 1.05, "below_conduction_band_eV": 4.92}]}, "ground_state": {"method": "r²SCAN", "program": "our DFT code", "energy_above_hull_meV_per_atom": 33, "magnetic_order": "none"}, "notes_on_the_results": {"notes": ["VASP then ran HSE06 on two of the defect's structures and on the perfect cell, with the atoms held. Those are the states that were stable in r²SCAN or might become so, and the hybrid hasn't tested any other charge. The valence-band top is the perfect cell's highest level, moved by r²SCAN's step from its k-point to the true top, and the gap of 6.0 eV is HSE06's by our DFT code. These values leave out spin–orbit coupling, which narrows the ground state's gap by 0.02 eV.", "As the Fermi level rises through the gap, the defect's charge goes from 0 to −1. (0/−1) lies 1.05 eV above the valence-band top and 4.92 eV below the conduction-band bottom. No positive state was found to be stable in the gap (but no starting structure put a second hole into the first one's distortion).", "Counting from the valence-band top, the study from r²SCAN's energies, in the same gap, has (0/−1) at 1.23 eV. That study's energy at a charge of 0 isn't plain r²SCAN's, whose self-interaction tends to spread a carrier. The trapped hole's energy is taken from its orbital, as calculated in the same structure without that carrier.", "At a charge of −1, it has 3 O at 1.90 to 2.08 Å and 1 F at 1.94 Å, where Zn had 3 O at 1.86 to 2.06 Å and 1 F at 2.05 Å. At a charge of 0, with one unpaired electron and 80% of the atoms' spin on one O, it has 1 F at 1.90 Å and 3 O at 1.95 to 2.02 Å, where Zn had 3 O at 1.86 to 2.06 Å and 1 F at 2.05 Å.", "At a charge of 0, HSE06 leaves a force of 1.0 eV/Å, net of any in the perfect cell, on an atom, so that state might gain up to some tenths of an eV by relaxing. With self-interaction taken out, the study in r²SCAN traps a hole 1.23 eV from the valence-band top, at a charge of 0. Methods can differ by half an eV or more on such a carrier, even on one structure."]}, "run_times": {"this_property": ["Our DFT code, r²SCAN single point (12 atoms, 54 k-points): 10 s on 4 vCPUs (AMD EPYC).", "Our DFT code, HSE06 single point with band energies (12 atoms, 45 k-points, bands at 8 k-points): 94 s on 16 vCPUs (AMD EPYC).", "Our DFT code, r²SCAN single point with band energies (12 atoms, 128 k-points, bands at 4 k-points): 14 s on 4 vCPUs (AMD EPYC).", "Our DFT code, r²SCAN DFPT Γ-point phonons, permittivity and Born charges with their ground state (12 atoms, 54 k-points, further k-points of its own for the field's response): 24 s on 16 vCPUs (AMD EPYC).", "pydefect, finite-size charge corrections, 17 runs: 2 to 4 s each on 4 vCPUs, summing to 48 s.", "Its runs, timed or not, include those on the perfect crystal, and the semilocal search for the defect's structures."]}}